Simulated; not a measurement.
{"formula": "Fe2InSnO6", "space_group": "P1", "property": "orbital make-up of the electronic states", "method": {"name": "r²SCAN+U (U = 2.5 eV on Fe), with Löwdin's projections of the states", "program": "our DFT code", "known_error": "In our tests on eleven compounds of Cr to Ni, VASP's U, which acts on other orbitals than our DFT code's, gave the d states 1 to 9 points more of the valence edge, in one made the lowest empty state another band's, and moved the d states' centre up by up to 0.4 eV and the anion's p down by up to 0.6 in the five where those were compared, while another choice of orbitals often changes a share by 10 to 60% of itself."}, "notes": ["Our DFT code projects the states on free atoms' orbitals, made orthogonal by Löwdin's method, and our own script averages over energy, so counts and shares are approximate.", "A shell's centre is the mean energy of the middle 80% of its filled states, over all its element's atoms, and its marks are the means around their 10% and 90% points. Its count includes its share of the bonds, so a formally empty shell has one too.", "What a shell has below the lowest energy that is counted, as in the 2s bands of N, O and F, is left out, so its count can be short.", "Energies are from the valence-band top, and states are counted down to −12 eV, or −17 for In 5s and Sn 5s. A shell may have gaps between its marks, so its centre is a mean and needn't be a level. Weight in a distant band can pull a mark far out, and the centre too.", "The U lowers the filled states of the shell that it acts on and raises the empty ones, so these figures depend on its size.", "The shares of the highest filled and the lowest empty state are means over any states that are degenerate with them. Those within 0.3 eV can differ, since a flatter band nearby can outweigh that state.", "The rest of the states lies in shells that aren't named, such as most elements' outer s, or in no orbital, as between the atoms. At the lowest empty state it is so large that the named shells are a poor description. Most metals' empty p shells aren't projected on, so their neighbours' counts and shares take in part of that weight.", "These states are calculated without spin–orbit coupling, which would split In 5p and Sn 5p.", "The remaining notes are on the crystal's structure and ground state.", "In our tests on oxides, the gap in r²SCAN with a U missed measured ones by 0.5 eV on average, and was about as often too wide as too narrow.", "r²SCAN+U can choose the wrong magnetic order, or give one to a crystal that really has none.", "With a U, an order of the d orbitals can distort a crystal far more than it really does."], "caution": "The crystal's structure or ground state is in some doubt; see the notes after the results.", "values": {"filled_shells": {"Fe 3d": {"electrons_per_atom": 5.9, "centre_eV": -5.13, "lower_mark_eV": -8.1, "upper_mark_eV": -1.1}, "In 5s": {"electrons_per_atom": 0.5, "centre_eV": -6.68, "lower_mark_eV": -8.5, "upper_mark_eV": -4.2}, "In 5p": {"electrons_per_atom": 0.7, "centre_eV": -5.16, "lower_mark_eV": -7.3, "upper_mark_eV": -3.2}, "Sn 5s": {"electrons_per_atom": 0.7, "centre_eV": -8.08, "lower_mark_eV": -9.0, "upper_mark_eV": -5.4}, "Sn 5p": {"electrons_per_atom": 0.9, "centre_eV": -5.61, "lower_mark_eV": -7.4, "upper_mark_eV": -3.7}, "O 2p": {"electrons_per_atom": 5.1, "centre_eV": -4.17, "lower_mark_eV": -7.0, "upper_mark_eV": -2.2}}, "shares_within_0.3_eV_of_the_valence_band_top_percent": {"Fe 3d": 87, "O 2p": 11, "the rest": 1}, "shares_within_0.3_eV_of_the_conduction_band_bottom_percent": {"Fe 3d": 36, "In 5s": 12, "Sn 5s": 11, "O 2p": 11, "In 5p": 1, "Sn 5p": 1, "the rest": 29}, "shares_of_the_highest_filled_state_percent": {"Fe 3d": 85, "O 2p": 14, "the rest": 1}, "shares_of_the_lowest_empty_state_percent": {"In 5s": 19, "Sn 5s": 18, "O 2p": 12, "Fe 3d": 4, "Sn 5p": 1, "the rest": 47}, "other_spins_edge_below_the_valence_band_top_eV": 1.02, "other_spins_edge_above_the_conduction_band_bottom_eV": 0.06, "top_and_bottom_have_opposite_spins": false}, "structure": {"cell": {"a": 5.291, "b": 5.331, "c": 5.586, "alpha": 90.84, "beta": 117.63, "gamma": 119.67}, "sites": [["Fe", "1a", 0, 0, 0], ["Fe", "1a", 0.0014, 0.5036, 0.4954], ["In", "1a", 0.4243, 0.712, 0.1377], ["Sn", "1a", 0.4175, 0.2081, 0.626], ["O", "1a", 0.202, 0.3926, 0.3199], ["O", "1a", 0.205, 0.2849, 0.8199], ["O", "1a", 0.4964, 0.1129, 0.3108], ["O", "1a", 0.5332, 0.9223, 0.8168], ["O", "1a", 0.8987, 0.6107, 0.8103], ["O", "1a", 0.9258, 0.8167, 0.3143]], "relaxed_in": "r²SCAN+U (U = 2.5 eV on Fe)", "starting_structure": "a calculated one from the Alexandria database"}, "ground_state": {"method": "r²SCAN+U", "program": "our DFT code", "energy_above_hull_meV_per_atom": 39, "magnetic_order": "ferrimagnetic"}, "notes_on_the_results": {"notes": ["The remaining notes are on the crystal's structure and ground state.", "The crystal's relaxation began in space group R3 with 10 atoms in the primitive cell, and didn't keep that symmetry.", "The lowest calculated mixture of competing phases rests on the fitted energy of Fe, with which that metal's compounds are usually off by 0.1 eV for each of its atoms, and seldom by over 0.3. Alloys and other metal-rich compounds of Fe are left out in r²SCAN+U, and one of them might lower the mixture.", "The electrons with a U may settle in several states, and this is the lowest that a search found in this cell."]}, "run_times": {"this_property": ["Our DFT code, r²SCAN+U single point with density of states (10 atoms, 336 k-points, 2,184-point k-mesh for the density of states, spin-polarised): 2.5 min on 16 vCPUs (AMD EPYC)."]}}